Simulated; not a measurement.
{"formula": "Sr6Sc2Al4O15", "space_group": "C2", "property": "lattice thermal conductivity", "of": {"temperature_K": 600}, "method": {"name": "the phonons' Boltzmann equation with three-phonon, four-phonon and isotope scattering, and wave-like tunnelling between branches, on forces from r²SCAN", "program": "The DFT code, phono3py 4.13 and FourPhonon 1.3, with our own scripts for the force constants", "known_error": "In our tests near 300 K, some in PBEsol, crystals that were too anharmonic for this method or had imaginary modes came out at 0.3 to 4 times the measured value."}, "notes": ["The crystal is taken as perfectly ordered, and any mixing of its elements on one kind of site, as in a solid solution, would usually lower the conductivity, and greatly if their masses differ widely.", "An element's sites are numbered in the order in which the structure lists them.", "Wavevectors q are in the reciprocal axes of the conventional cell.", "The remaining notes are on the crystal's structure and ground state.", "The gap in r²SCAN is typically 20 to 30% too narrow, by our tests."], "caution": "Some of these results are doubtful; see the notes after them.", "values": {"conductivity_W_per_m_K": null}, "structure": {"cell": {"a": 17.215, "b": 5.626, "c": 7.559, "beta": 91.33}, "sites": [["Sr", "2a", 0, 0, 0], ["Sr", "2b", 0, 0.9401, 0.5], ["Sr", "4c", 0.1621, 0.5464, 0.9722], ["Sr", "4c", 0.1736, 0.5268, 0.4983], ["Sc", "4c", 0.1583, 0.0263, 0.2489], ["Al", "4c", 0.0153, 0.5007, 0.2283], ["Al", "4c", 0.1923, 0.0352, 0.7552], ["O", "2a", 0, 0.4846, 0], ["O", "4c", 0.0549, 0.2225, 0.2779], ["O", "4c", 0.0707, 0.6064, 0.6894], ["O", "4c", 0.0874, 0.7222, 0.2537], ["O", "4c", 0.1401, 0.03, 0.9535], ["O", "4c", 0.1616, 0.0296, 0.5303], ["O", "4c", 0.2383, 0.3012, 0.2278], ["O", "4c", 0.2472, 0.3006, 0.7664]], "relaxed_in": "r²SCAN", "starting_structure": "a guess, made by putting other elements into another crystal's structure, and relaxing or resizing it with learned potentials"}, "ground_state": {"method": "r²SCAN", "program": "dft", "energy_above_hull_meV_per_atom": 0, "magnetic_order": "none"}, "notes_on_the_results": {"notes": ["The conductivity isn't settled, since at 600 K the calculated widths of its phonons are on average 8.2% of their frequencies, and we trust this perturbation theory only up to 8%. Without four-phonon scattering, whose calculated rates are unsure once they are so high, the mean width would be 5.4%. The fitted force constants give no imaginary phonon.", "The solution itself came to 1.49 W/(m K), as a mean over directions. That and the figures below may be far off, and count as no values. In our tests, crystals that were too anharmonic mostly came out at 0.4 to 0.9 times their measured conductivities, but CuI at 4 times. The force constants were fitted to the forces in 142 randomly displaced supercells, with Born charges found by perturbation theory with r²SCAN.", "By direction, the solution came to 1.43 W/(m K) along a, 1.55 along b and 1.48 along c, and its principal values are 1.38, 1.53 and 1.55. The lowest lies 35° from a.", "The heat capacity is 2.82 MJ/(m³ K). In displacements as large as classical thermal motion's, the cubic forces are 20% of the harmonic ones. The strongest bonds set that figure, which says little of a loosely held atom. Over all the modes, most of which carry little heat, the phonons' widths are on average 8.2% of their frequencies, and would be 5.4% without four-phonon scattering. Four-phonon collisions make 22% of the scattering of those that carry the heat.", "Half of the heat is carried by phonons below 50 cm⁻¹, and nine tenths below 372, in a spectrum that reaches 962 and whose widest gap runs from 571 to 672. Half is carried by free paths of over 10 nm, in modes that hold 0.27% of the heat capacity. Half is carried by phonons that are faster than 3.2 km/s, and half by those that live longer than 2.7 ps. These medians follow whichever modes still carry the heat, so more scattering can raise them.", "By frequency, in steps of 50 cm⁻¹ from zero, the shares of the heat are 50, 20, 3, 3, 5, 4, 4, 3, 2 and 2%, with 4% above 500. By branch, counted from the lowest at each wavevector, the first 6 carry 26, 28, 12, 1, 1 and 0%, and the other 75 together 31%.", "These are the 8 modes with the largest shares of the heat on this mesh of 210 wavevectors, each with its number of equivalent wavevectors, its frequency, speed and lifetime, and their joint share: branch 2 at q = (1/3, 0, 0), ×2, 27 cm⁻¹, 4.0 km/s, 15 ps, 5.8%; branch 3 at q = (1/3, 0, 0), ×2, 42 cm⁻¹, 6.3 km/s, 5.3 ps, 5.0%; branch 1 at q = (1/3, 0, 0), ×2, 23 cm⁻¹, 3.5 km/s, 15 ps, 4.4%; branch 2 at q = (0, 1/7, 0), ×2, 34 cm⁻¹, 3.8 km/s, 8.7 ps, 4.3%; branch 1 at q = (0, 1/7, 0), ×2, 31 cm⁻¹, 3.5 km/s, 9.8 ps, 4.3%; branch 2 at q = (1/3, 1/7, 0), ×4, 43 cm⁻¹, 3.7 km/s, 5.0 ps, 3.8%; branch 1 at q = (0, 0, 1/5), ×2, 35 cm⁻¹, 3.6 km/s, 7.1 ps, 3.4%; branch 3 at q = (0, 0, 1/5), ×2, 58 cm⁻¹, 5.9 km/s, 2.5 ps, 3.3%. The modes nearest Γ also stand for the longer waves that the mesh misses, so their shares, and those of the lowest frequencies, depend on the mesh. The four-phonon rates are sampled at random, so the lifetime and share of a mode that is scattered mostly that way can be far off.", "It would be 14% higher without four-phonon scattering, the same with one isotope of each element, and the same by relaxation times, which treat every collision as resisting the flow. Tunnelling between modes gives 58% of it, or 0.86 W/(m K), which is left out of the shares of the heat above. Our own correction for the longest sound waves, which phono3py's mesh samples poorly, gives 8% of the conductivity. In grains of 100 nm, whose walls scatter every phonon, it is 1.40 W/(m K), or 94% as much. That includes 0.86 W/(m K) of tunnelling, which was calculated again with the walls' scattering added to the modes' widths. Of the heat in those grains, tunnelling aside, half is carried below 57 cm⁻¹ and nine tenths below 396, and the lowest three branches carry 61%. With tunnelling, the conductivity within such a grain is 1.30 W/(m K) along a, 1.47 along b and 1.41 along c. Tunnelling isn't calculated again for the mean values without four-phonon scattering and with one isotope of each element, but is held at 0.86 W/(m K).", "By the fitted force constants, the lowest optical mode at Γ is 74 cm⁻¹, with 90% of its kinetic energy on Sr (67% on Sr4 and 18% on Sr1); and the lowest mode of the waves that double the cell, at the zone-boundary point q = (1, 0, 0), is 52 cm⁻¹, moving the atoms mostly along b, with 78% of its kinetic energy on Sr (49% on Sr4 and 19% on Sr3). A mode can be low because its atoms are heavy, so these shares needn't show which atom is held most loosely.", "At 600 K its phonons are strongly damped. Heat then also shifts their frequencies, which is left out, and can change the value by a third or more.", "A separate calculation of its harmonic spectrum, by frozen waves, found no imaginary mode at its own wavevectors."]}, "run_times": {"this_property": ["Drawing of randomly displaced supercells: 3 s on 4 vCPUs (AMD EPYC).", "r²SCAN single point, 138 runs: from 8 s (81 atoms, 3 k-points) to 74 s (135 atoms, 6 k-points) on 16 vCPUs, summing to 55 min.", "r²SCAN single point, 8 runs (81 atoms, 2 k-points): 29 to 40 s each on 4 vCPUs (Intel Xeon), summing to 4.7 min.", "r²SCAN DFPT permittivity and Born charges with their ground state (27 atoms, 24 k-points, further k-points of its own for the field's response): 16 s on 16 vCPUs (AMD EPYC).", "phono3py and FourPhonon, phonon Boltzmann transport with three-phonon scattering and randomly sampled four-phonon processes, after a fit of force constants to given forces (27 atoms, 210 three-phonon q-points): 20 min on 16 vCPUs (Intel Xeon).", "Together these used 20 vCPU-hours."]}}